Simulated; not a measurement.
{"formula": "InB3O6", "space_group": "Ibam", "property": "refractive index and optical absorption", "method": {"name": "r²SCAN by independent particles, moved to HSE06's gap, without excitons, local fields, phonons or spin–orbit coupling", "program": "dft", "known_error": "In our tests on 54 crystals with direct gaps over 1.2 eV, it missed the refractive index measured below the gap by 3% on average, while Abbe numbers were about a quarter too high, and absorption near the edge was often only half the measured."}, "notes": ["The remaining notes are on the crystal's structure and ground state.", "The gap in r²SCAN is typically 20 to 30% too narrow, by our tests."], "values": {"refractive_index_at_long_wavelengths": 1.76, "electronic_permittivity": 3.08, "refractive_index_at_589_nm": 1.78, "refractive_index_at_589_nm_by_polarisation": {"along a": 1.74, "along b": 1.78, "along c": 1.81}, "birefringence_at_long_wavelengths": 0.063, "birefringence_at_589_nm": 0.069, "abbe_number": 56, "onset_of_direct_absorption_at_1_per_μm_eV": 5.18, "onset_above_band_gap_eV": 0.89, "onset_of_direct_absorption_at_10_per_μm_eV": 6.04, "direct_absorption_at_589_nm_per_μm": 0, "efficiency_of_an_ideal_solar_cell_0.5_μm_thick_by_direct_absorption_percent": 0.0}, "structure": {"cell": {"a": 5.938, "b": 8.257, "c": 7.543}, "sites": [["In", "4a", 0, 0, 0.25], ["B", "4b", 0.5, 0, 0.25], ["B", "8j", 0.1275, 0.3094, 0], ["O", "8j", 0.0741, 0.1517, 0], ["O", "16k", 0.158, 0.396, 0.1551]], "relaxed_in": "r²SCAN", "starting_structure": "a calculated one from the Alexandria database"}, "ground_state": {"method": "r²SCAN", "program": "dft", "energy_above_hull_meV_per_atom": 91, "magnetic_order": "none"}, "notes_on_the_results": {"notes": ["Every transition is moved up by 1.21 eV, which makes the least direct gap 4.71 eV, as in HSE06. The band gap in HSE06 is 4.28 eV, and without phonons nothing is absorbed between the two.", "The transition across r²SCAN's least direct gap, at Γ, is forbidden or nearly so: its Kane energy 2|p|²/m is under 0.01 eV. The first transition at that point whose mean Kane energy is 1 eV or more lies 1.19 eV higher.", "Direct absorption that is under 1 per μm, but can still matter in a thick piece, begins at the least direct gap of 4.71 eV.", "Some polarisation reaches 1 per μm at 5.10 eV, and at 5.80 eV all of them do, a spread of 0.69 eV. By axis, it is first reached at 5.80 eV along a, 5.53 eV along b and 5.10 eV along c. In between, the strongest absorption falls back to 2.0 per μm, at 5.42 eV.", "Up to 12 eV, the mean ε₂, smoothed by 0.1 eV, has peaks of 1.4 at 7.4 eV and 3.9 at 10.6 eV.", "The onsets share the error of HSE06's gap. In our tests on crystals other than halides to which it gave 4 to 6 eV, HSE06 missed 14 measured band gaps by 0.4 eV on average, nearly always too narrow, and 28 edges of absorption by as much, either way."]}, "run_times": {"this_property": ["HSE06 single point with band energies (20 atoms, 45 k-points, bands at 2 k-points): 13 s on 16 vCPUs (AMD EPYC).", "r²SCAN single point with independent-particle optics (20 atoms, 96 k-points, 48-point k-mesh for the optics, 105 bands, k·p interpolation between the k-points): 30 s on 4 vCPUs (Intel Xeon).", "r²SCAN single point with independent-particle optics (20 atoms, 96 k-points, 1 k-point for the optics, 29 empty bands): 10 s on 4 vCPUs (Intel Xeon).", "Together these used 6.1 vCPU-minutes."]}}